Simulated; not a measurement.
{"material": "amorphous Si₇₈La₂₂ oxynitride with 47% N", "nominal_atomic_percent": {"La": 8.69, "N": 28.43, "O": 32.05, "Si": 30.83}, "how_its_cells_were_made": "The learned potential PET-MAD-S 1.6 cooled 6 melts of about 101 atoms (starting temperature 3800 to 4100 K) at 84 to 90 K/ps, with its pressure corrected to DFT's, to 45% of their starting temperature, and then to 300 K in a few ps. VASP, in r²SCAN+rVV10 without spin, then relaxed each glass's atoms and volume at 0 K. Springs kept the hot anions from pairing. So fast a quench leaves more disorder than a real glass has, and the composition may really crystallise or unmix.", "cell": "Number 2 of 6. One cell's values scatter about the glass's.", "atoms_in_the_cell": {"La": 8, "N": 28, "O": 32, "Si": 31}, "structure": {"method": "A learned potential's quench, last relaxed in r²SCAN+rVV10 by our DFT code.", "cubic_cell_side_angstrom": 10.918, "positions_angstrom": {"La": [[5.15, 5.62, 6.28], [7.62, 10.88, 3.72], [3.57, 10.07, 6.63], [2.75, 0.98, 0.55], [5.2, 8.29, 1.55], [7.72, 9.21, 7.53], [3.22, 4.51, 1.86], [0.36, 7.73, 6.75]], "N": [[8.95, 7.2, 2.78], [2.42, 8.29, 8.29], [7.99, 9.83, 9.79], [1.27, 1.77, 2.34], [4.73, 6.49, 8.46], [9.9, 0.26, 2.9], [6.42, 1.37, 10.03], [7.79, 0.35, 1.31], [2.85, 5.38, 9.66], [0.66, 8.4, 2.66], [10.42, 1.69, 7.69], [1.58, 8.21, 10.88], [10.72, 8.73, 9.16], [0.76, 4.01, 8.34], [5.83, 4.04, 9.46], [6.61, 5.6, 2.83], [2.23, 1.25, 6.91], [10.77, 6.28, 4.65], [7.01, 3.73, 0.88], [4.92, 5.74, 0.51], [7.75, 5.75, 4.99], [6.8, 8.4, 3.7], [1.4, 3.58, 0.31], [1.7, 10.9, 9.31], [4.55, 7.07, 4.49], [9.65, 7.85, 0.27], [9.76, 2.48, 1.16], [2.18, 8.37, 4.99]], "O": [[0.27, 10.45, 6.88], [7.26, 5.07, 7.44], [5.93, 10.73, 7.72], [7.29, 6.7, 0.64], [2.99, 7.34, 2.31], [6.2, 3.6, 4.86], [0.26, 5.9, 10.02], [4.43, 2.7, 0.56], [4.92, 9.86, 4.86], [9.26, 5.12, 1.13], [5.88, 1.38, 3.47], [8.36, 3.56, 3.2], [9.04, 6.99, 7.08], [1.11, 4.07, 5.58], [2.95, 9.77, 1.59], [10.4, 8.83, 4.72], [8.67, 0.01, 6.06], [0.56, 4.26, 2.82], [2.22, 6.02, 7.1], [1.44, 10.78, 4.13], [6.88, 2.4, 7.6], [10.68, 1.55, 5.0], [3.32, 3.81, 7.0], [6.07, 8.0, 6.37], [4.4, 1.8, 8.33], [9.56, 4.29, 6.65], [10.23, 10.68, 0.21], [2.37, 5.65, 4.03], [4.52, 1.82, 5.73], [3.99, 3.33, 3.57], [5.6, 9.98, 0.27], [8.79, 3.61, 8.97]], "Si": [[1.78, 4.41, 7.0], [1.96, 8.49, 1.58], [6.43, 5.35, 1.14], [7.24, 4.45, 3.95], [9.44, 0.7, 1.35], [6.98, 10.82, 10.83], [5.08, 2.44, 4.31], [7.52, 6.88, 3.65], [10.09, 3.36, 7.94], [10.1, 0.72, 6.28], [0.84, 5.01, 4.26], [2.96, 7.19, 4.05], [5.55, 8.38, 4.87], [1.01, 0.72, 7.92], [9.51, 9.42, 10.35], [0.35, 0.96, 3.55], [3.56, 2.18, 6.98], [1.52, 9.23, 9.41], [1.33, 4.62, 9.9], [0.12, 7.45, 10.35], [1.03, 9.25, 4.12], [3.04, 6.71, 8.48], [7.22, 3.77, 8.45], [0.44, 3.04, 1.61], [10.38, 7.52, 3.6], [5.9, 2.84, 10.79], [8.85, 6.7, 1.17], [8.59, 3.64, 1.53], [4.67, 5.36, 9.76], [5.95, 1.28, 8.38], [8.56, 5.58, 6.5]]}}, "density": {"method": "The volume that VASP's r²SCAN+rVV10 gave after the learned potential's quench.", "known_error": "It was 4% from the measured density (root mean square) in 45 oxide glasses and dense films.", "g_per_cm3": 3.68}, "thermal_conductivity": {"method": "Calculated by the harmonic theory of Allen and Feldman, in r²SCAN+rVV10 without spin, by our plane-wave PAW DFT code. That relaxed the cell's atoms again at its volume, to 0.003 eV/Å, and found its force constants by perturbation theory, at 500 eV and Γ. They were interpolated to 4×4×4 wavevectors, with the long-ranged forces of the Born charges. A mode's diffusivity sums its couplings to the others by the heat flux, and we gave that sum's delta function a Gaussian's standard deviation of 1.5 meV, which is four spacings of the lower half of the modes. The modes have Bose–Einstein statistics, and the structure is frozen at every temperature. Anharmonicity, the long free paths of sound waves, any electrons' heat and a film's interfaces are left out.", "known_error": "It usually reads low, and it failed its check on films. For about 55 bulk oxide glasses at room temperature, it gave a median 0.8 of the measured value, and 0.65 to 1.1 for eight in ten. About a quarter of those were measured as diffusivities, which we multiplied by our own heat capacities. For 19 oxide and nitride films the median was 0.8 too, but that range was 0.5 to 1.6, and it predicted the changes between one laboratory's films no better than assuming none. In–Zn and In–Ga–Zn oxides read 0.45 to 0.75, and no oxide of Hf or Zr could be checked. Other temperatures are nearly unchecked, and the cold values can be much lower still, as Si₃N₄'s was at 100 K.", "at_300_k_w_per_m_k": 0.76, "along_x_y_and_z_at_300_k_w_per_m_k": [0.792, 0.74, 0.748], "by_temperature_w_per_m_k": {"100 K": 0.324, "150 K": 0.481, "200 K": 0.601, "250 K": 0.691, "300 K": 0.76, "400 K": 0.856, "500 K": 0.915, "600 K": 0.953}}, "dielectric_response": {"method": "Perturbation theory in r²SCAN+rVV10 by our DFT code, on a shifted 2×2×2 mesh, with the ions' part from the harmonic modes at Γ. One soft mode can dominate that part in a cell.", "known_error": "These weren't themselves checked against measurements. In 356 oxide cells both constants were a median 2% above those of a method in VASP, whose static constant erred by about 25% against measured oxides. That one was 1.6 to 1.8 times too high for five of nine films with much La or Zr, and only 0.4 to 0.6 of the four highest measured constants, those of Nb₂O₅, SrTa₂O₆, LaLuO₃ and a bismuth borate.", "electronic_dielectric_constant": 3.49, "static_dielectric_constant": 9.78, "mean_born_charges_e": {"La": 3.98, "N": -2.37, "O": -2.01, "Si": 3.19}}, "run_times": ["r²SCAN+rVV10 relaxation, perturbation theory with a field and Allen–Feldman sums in our DFT code (99 atoms): 514 s on 16 vCPUs (AMD EPYC)."]}